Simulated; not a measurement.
{"formula": "C12H14N4NiO6", "space_group": "P-1", "property": "band gap", "method": {"name": "HSE06, without phonons or spin–orbit coupling", "program": "dft", "known_error": "In our tests on 44 magnetic insulators of 3d metals, HSE06 missed the measured gap, mostly an edge of absorption, by 0.7 eV on average, and was usually too wide."}, "notes": ["The least direct gap is taken within one spin.", "HSE06's band edges were sought on its k-mesh, at points where the ground state's bands lie at or near their edges, and where its own levels pointed to a narrower gap. So a place that symmetry doesn't fix is usually taken from those bands, and is only rough.", "Excitations within a partly filled d shell can absorb light far below this gap.", "Coordinates of k are in the reciprocal axes of the conventional cell.", "The remaining notes are on the crystal's structure and ground state.", "r²SCAN+rVV10 can choose the wrong magnetic order, or give one to a crystal that really has none."], "caution": "The crystal's structure or ground state is in some doubt; see the notes after the results.", "structure": {"cell": {"a": 5.043, "b": 6.29, "c": 11.991, "alpha": 105.03, "beta": 90.41, "gamma": 112.72}, "sites": [["Ni", "1a", 0, 0, 0], ["C", "2i", 0.0083, 0.1121, 0.786], ["C", "2i", 0.0504, 0.1119, 0.6718], ["C", "2i", 0.1485, 0.7532, 0.1408], ["C", "2i", 0.2203, 0.8446, 0.771], ["C", "2i", 0.2596, 0.8441, 0.6556], ["C", "2i", 0.393, 0.6897, 0.5836], ["O", "2i", 0.1744, 0.776, 0.0384], ["O", "2i", 0.2473, 0.6366, 0.1849], ["O", "2i", 0.3859, 0.2869, 0.0709], ["N", "2i", 0.0968, 0.9781, 0.835], ["N", "2i", 0.1748, 0.9791, 0.6066], ["H", "2i", 0.0252, 0.7827, 0.3685], ["H", "2i", 0.2936, 0.7394, 0.8121], ["H", "2i", 0.2248, 0.5255, 0.5269], ["H", "2i", 0.3634, 0.44, 0.104], ["H", "2i", 0.5335, 0.784, 0.5277], ["H", "2i", 0.4854, 0.365, 0.3621], ["H", "2i", 0.5528, 0.3036, 0.027]], "relaxed_in": "r²SCAN+rVV10", "starting_structure": "a measured one from the Crystallography Open Database"}, "values": {"band_gap_eV": 3.43, "gap_type": "indirect", "valence_top_at": "near k = (−0.13, 0.05, 0.17)", "conduction_bottom_at": "zone-boundary point k = (0.5, −0.5, 0)", "least_direct_gap_eV": 3.5, "least_direct_gap_at": "zone-boundary point k = (0.5, −0.5, 0)"}, "ground_state": {"method": "r²SCAN+rVV10", "program": "dft", "energy_above_hull_meV_per_atom": 168, "band_gap_eV": 1.86, "magnetic_order": "ferromagnetic", "kind_of_order_is_decided_in_this_method": false}, "notes_on_the_results": {"notes": ["Both edges belong to the majority spin.", "The remaining notes are on the crystal's structure and ground state.", "Its volume ends 8% smaller than in the measured structure from which it began. The calculation leaves out thermal and zero-point expansion.", "The magnetic order is undecided, since the lowest states are too close to rank with confidence."]}, "run_times": {"this_property": ["HSE06 single point with band energies (37 atoms, 24 k-points, bands at 5 k-points, spin-polarised): 35 s on 16 vCPUs (AMD EPYC)."]}}